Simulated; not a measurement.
{"formula": "Cs5PdAs2", "space_group": "P6_3/mmc", "property": "Bader charges", "method": {"name": "r²SCAN+rVV10, with Bader's analysis of the density", "program": "our DFT code", "known_error": "In our tests on over 100 crystals, our DFT code's and VASP's mean charges of an element differed by 0.01 e in the median, and by about 0.3 e at most, in perchlorates, where our DFT code's match a calculation with all the electrons."}, "notes": ["A Bader charge is not an oxidation state: in a salt it's usually smaller, and in an alloy it also counts how the atoms share the space.", "Our own script averages the atoms' charges, and gives any maximum of the density on a bond between two like atoms of a non-metal or metalloid to those atoms.", "Electrons between the atoms, as in an electride, count as an atom's unless the density has a maximum there.", "The remaining notes are on the crystal's structure and ground state.", "r²SCAN+rVV10 can give a metal moments that are too large, or that the real one lacks, and can choose the wrong order."], "caution": "The crystal's structure or ground state is in some doubt; see the notes after the results.", "values": {"mean_charges_e": {"Cs": 0.66, "Pd": -0.62, "As": -1.33}, "mean_basin_volumes_Å3": {"Cs": 40.1, "Pd": 30.9, "As": 45.1}}, "structure": {"cell": {"a": 6.121, "c": 20.097}, "sites": [["Cs", "2c", "1/3", "2/3", 0.25], ["Cs", "4e", 0, 0, 0.1536], ["Cs", "4f", "1/3", "2/3", 0.0507], ["Pd", "2d", "1/3", "2/3", 0.75], ["As", "4f", "1/3", "2/3", 0.6286]], "relaxed_in": "r²SCAN+rVV10", "starting_structure": "a calculated one, made by putting other elements into a structure from the Materials Project or the Crystallography Open Database and relaxing it with the learned potential PET-OMat"}, "ground_state": {"method": "r²SCAN+rVV10", "program": "our DFT code", "energy_above_hull_meV_per_atom": 0, "magnetic_order": "ferromagnetic", "kind_of_order_is_decided_in_this_method": false}, "notes_on_the_results": {"notes": ["The remaining notes are on the crystal's structure and ground state.", "The magnetic order is undecided, since the lowest states are too close to rank with confidence."]}, "run_times": {"this_property": ["Our DFT code, r²SCAN+rVV10 single point with Bader charges (16 atoms, 256 k-points, spin-polarised): 88 s on 16 vCPUs (Intel Xeon)."]}}